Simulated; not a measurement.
{"formula": "CsGeClF2", "space_group": "P2_1/m", "property": "Bader charges", "method": {"name": "r²SCAN+rVV10, with Bader's analysis of the density", "program": "our DFT code", "known_error": "In our tests on over 100 crystals, our DFT code's and VASP's mean charges of an element differed by 0.01 e in the median, and by about 0.3 e at most, in perchlorates, where our DFT code's match a calculation with all the electrons."}, "notes": ["A Bader charge is not an oxidation state: in a salt it's usually smaller, and in an alloy it also counts how the atoms share the space.", "Our own script averages the atoms' charges, and gives any maximum of the density on a bond between two like atoms of a non-metal or metalloid to those atoms.", "The remaining notes are on the crystal's structure and ground state.", "The gap of a halide in r²SCAN+rVV10 is typically 25 to 35% too narrow, by our tests."], "structure": {"cell": {"a": 5.467, "b": 6.236, "c": 7.655, "beta": 106.78}, "sites": [["Cs", "2e", 0.1891, 0.25, 0.331], ["Ge", "2e", 0.3873, 0.25, 0.8763], ["Cl", "2e", 0.815, 0.25, 0.8552], ["F", "4f", 0.2933, 0.0385, 0.7033]], "relaxed_in": "r²SCAN+rVV10", "starting_structure": "a calculated one, made by putting other elements into a structure from the Materials Project or the Crystallography Open Database and relaxing it with the learned potential PET-OMat"}, "values": {"mean_charges_e": {"Cs": 0.91, "Ge": 1.35, "Cl": -0.7, "F": -0.78}, "mean_basin_volumes_Å3": {"Cs": 36.7, "Ge": 19.5, "Cl": 31.3, "F": 17.4}}, "ground_state": {"method": "r²SCAN+rVV10", "program": "our DFT code", "energy_above_hull_meV_per_atom": 61, "magnetic_order": "none"}, "notes_on_the_results": {"notes": ["The basins leave out 2% of the cell, where the density is under 0.001 electrons per bohr³."]}, "run_times": {"this_property": ["Our DFT code, r²SCAN+rVV10 single point with Bader charges (10 atoms, 144 k-points): 31 s on 4 vCPUs (Intel Xeon)."]}}